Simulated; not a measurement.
{"formula": "HfNF", "space_group": "Pmmn", "property": "electric field gradients and quadrupole couplings", "method": {"name": "r²SCAN+rVV10", "program": "dft", "known_error": "In our tests on 74 crystals, 83 quadrupole couplings of various elements lay typically 10% from the measured ones, and within 25% four times in five, though small ones can be far off."}, "notes": ["The gradients are for atoms at rest. Vzz is the tensor's principal value of largest size. A coupling is the size of eQVzz/h, for the isotope's tabulated quadrupole moment Q (Stone, IAEA, INDC(NDS)-0833, 2021).", "Spin–orbit coupling is left out, which can move the gradients at and beside Hf. In our tests it moved some heavy elements' by next to nothing, and Bi's in Bi₂Se₃ by over half.", "The remaining notes are on the crystal's structure and ground state.", "The gap in r²SCAN+rVV10 is typically 20 to 30% too narrow, by our tests."], "structure": {"origin_choice": 2, "cell": {"a": 3.335, "b": 4.088, "c": 5.667}, "sites": [["Hf", "2a", 0.25, 0.25, 0.1631], ["N", "2b", 0.25, 0.75, 0.0693], ["F", "2b", 0.25, 0.75, 0.588]], "relaxed_in": "r²SCAN+rVV10", "starting_structure": "a calculated one from the Alexandria database"}, "values": {"sites": {"Hf": {"Vzz_1e21_V_per_m2": 27.1, "asymmetry": 0.44, "isotope": "177Hf", "quadrupole_coupling_size_MHz": 2208, "highest_NQR_line_MHz": 463}, "N": {"Vzz_1e21_V_per_m2": 0.53, "asymmetry": 0.66, "Vzz_axis": "along a", "isotope": "14N", "quadrupole_coupling_size_MHz": 0.261, "highest_NQR_line_MHz": 0.239}, "F": {"Vzz_1e21_V_per_m2": 3.37, "asymmetry": 0.64}}}, "ground_state": {"method": "r²SCAN+rVV10", "program": "dft", "energy_above_hull_meV_per_atom": 85, "magnetic_order": "none"}, "notes_on_the_results": {"notes": ["By Löwdin's projections, N's p orbital along the axis of Vzz holds 1.42 electrons, and the two across it 1.44 each on average. These counts move charge from anions to cations, so they compare only between sites with like neighbours, and to about 0.03 electron. In our tests an imbalance of under 0.2 electron followed the gradient poorly.", "The remaining notes are on the crystal's structure and ground state.", "The crystal lies 85 meV per atom above another structure of this formula, one built by analogy with a form of ZrNF, in space group P2_1/c."]}, "run_times": {"this_property": ["r²SCAN+rVV10 single point with electric field gradients (6 atoms, 480 k-points): 12 s on 4 vCPUs (AMD EPYC).", "r²SCAN+rVV10 single point (6 atoms, 480 k-points): 14 s on 4 vCPUs (AMD EPYC).", "Together these used 1.7 vCPU-minutes."]}}